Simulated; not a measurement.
{"formula": "Li3N", "space_group": "P6/mmm", "property": "how the gap and the moments change with volume and pressure", "method": {"name": "a calculation under pressure, starting from the crystal as relaxed in BLYP", "program": "our DFT code", "run_in": "BLYP", "as_run": ["Our DFT code calculated the response to pressure, in BLYP."], "in_general": "The crystal is held at 2% less and more volume, or 1% if its gap is narrow, with its shape and atoms relaxed, in the ground state's own method and magnetic order. The gap is that method's own, and not a hybrid's. No slope counts where the two sides differ widely, as when another band edge or spin state takes over. Our DFT code or VASP gives each cell's forces, stress, moments and levels. Our DFT code relaxes the atoms, and our own scripts do so for VASP, whose stress they correct for its cutoff. They also choose the cells and take differences."}, "notes": ["Our DFT code calculated the response to pressure, in BLYP.", "These calculations were built for searches that have targets. A number that is said to meet or count for no target, or not to be judged, is one that we don't rely on."], "values": {"gap's_slope_with_the_logarithm_of_the_volume_in_eV": null, "gap's_slope_with_pressure_in_meV_per_GPa": null, "least_direct_gap's_slope_with_the_logarithm_of_the_volume_in_eV": -2.97, "growth_of_the_moments_for_1%_more_volume_in_%": null, "bulk_modulus_under_hydrostatic_pressure_in_GPa": 53}, "structure": {"cell": {"a": 3.642, "c": 3.871}, "sites": [["Li", "1a", 0, 0, 0], ["Li", "2d", "1/3", "2/3", 0.5], ["N", "1b", 0, 0, 0.5]], "relaxed_in": "BLYP", "starting_structure": "a measured one from the Crystallography Open Database"}, "notes_on_the_results": {"notes": ["Under pressure: with 2% less and more volume (steps of 0.02 in ln V), and the shape and atoms relaxed, the pressure changes by +1.10 and −1.02 GPa, which is a bulk modulus of 52.8 GPa. Each 1% of volume changes a by 0.33% and c by 0.34%.", "The BLYP gap changes by +42 meV when squeezed and by −54 meV when stretched. Those make no single slope, as the bottom of the conduction bands moves to another k-point when squeezed. The squeezed side alone gives a dE/d ln V of −2.08 eV and the stretched side −2.71, and neither counts for a target.", "The least direct gap changes by +60 meV when squeezed and by −59 meV when stretched, so its dE/d ln V is −2.97 eV and its dE/dP is 56.2 meV per GPa."]}, "run_times": {"this_calculation": ["Our DFT code, BLYP relaxation in a fixed cell, 5 runs (4 atoms, 10×10×10 k-mesh, 1 step): 1 to 2 s each on 4 vCPUs (AMD EPYC), summing to 6 s.", "Our DFT code, BLYP single point with band energies, 3 runs (4 atoms, 294 k-points, bands at 58 k-points): 1 to 2 s each on 4 vCPUs (AMD EPYC), summing to 5 s.", "Together these used 44 vCPU-seconds."]}}